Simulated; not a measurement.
{"series": "Guests making the same hops into vacancies of amorphous Ti₃₅Al₁₅N₅₀, in which only the guest changes", "guest": "Ir", "host": "amorphous Ti₃₅Al₁₅N₅₀", "what": "One Ir atom on a site of Ti, hopping into a vacancy of that site's element beside it. A real glass needn't diffuse by vacancies, which can close up, above all when it's warm.", "method": "Plane-wave PAW DFT in our DFT code, in neutral cells at the host's own lattice, with a Gaussian smearing of 0.1 eV and no vibrational terms. r²SCAN relaxed the atoms to about 0.025 eV/Å, and ran climbing-image elastic bands to 0.06, at the one k-point (¼, ¼, ¼) and without the program's default test that a top has only one unstable direction. Its energies are single points with a search for lower electronic states, on a shifted 2×2×2 mesh, with a smooth cutoff centred on 570 eV, and are extrapolated to no smearing. PBEsol and RPBE have the same structures, scaled to the host's volume in that functional, with no relaxation or search of their own, so a very low barrier can come out negative. They start from r²SCAN's state, or for a foreign guest from V to Ni afresh, with a moment on it.", "search": "The learned potential PET-MAD-S 1.6 tried 24 random vacancies, each with up to three of its nearest like atoms. 23 stayed open at both ends of a hop with a barrier, and each took its easiest such hop. r²SCAN ran 12 of them for the host's own atom, and these are among those that it confirmed. So they aren't a fair sample of all its sites, and probably favour that atom over a guest. A guest starts from that atom's band. The potential also relaxed three bowed paths for it, and r²SCAN ran the lowest that went another way, if that was about as low. Other neighbours' hops, and the vacancy's way back round the guest, weren't tried.", "definitions": "The substitution energy is that of exchanging a host atom for the guest, with both elements as reservoirs. It and the binding count from any lower state to which the host relaxed once its atom was put back (host_settled_by_eV). A vacancy's formation energy is against its own element too. The binding is positive where the guest makes the vacancy cheaper to form. The barrier is the path's top over its start. The activation over the host's own atom is the guest's barrier, less that atom's on the same hop and less the binding. An element's reference is its crystal, relaxed in each functional: face-centred cubic Ir; hexagonal close-packed Ti. A rate is (kT/h) exp(−barrier/kT), with that prefactor assumed, for a guest that is already at the start. It ignores the hop back, and so is no rate of diffusion. Neighbours lie within 0.45 Å of the sum of the two covalent radii. Charges and volumes are Bader's, and are null where the program warned of unstable basins at or beside the guest, and for Be, whose charges proved erratic. Moments are Hirshfeld's, and in a host that is otherwise no magnet a small one on the cell alone may be an artefact. atoms_near lists those within 3.6 Å of the guest, by their x, y and z from it in Å. band is at the one k-point, and gives each image's distance of the guest from its start in Å, and its energy in eV. Of the other bands, an unfinished one was usually stopped as too high, so its top is no saddle, and one to no well ends under 0.05 eV below its top. band's_warnings are the program's own codes. estimated_change_at_a_relaxed_volume_eV comes from the pressures and the bulk modulus, and isn't included in any value.", "lab_check": "This sort of host hasn't been checked. In metallic glasses, changes between guests in the main method's mean activation over the host's own atom missed those in measured activation energies of diffusion by 105% of their size.", "known_errors": "Sites differ, and one guest's barriers in one host scatter by a median 60% of their mean. A missed path leaves a barrier too high. Twice as many bowed paths from another seed moved 48 barriers by a mean of 0.000 eV (0.0% of their mean size). Going from the one k-point to the mesh moved 1309 barriers of voids and vacancies by a mean of 0.05 eV (5% of their mean size), and a 3×3×3 mesh then moved 16 voids' barriers by a mean of 0.02 eV (1% of their mean size). VASP's r²SCAN, on the same structures, differed from 23 barriers by a mean of 0.005 eV (0.5% of their mean size). The test of a top's order left 13 voids' barriers unchanged, 12 of them in metallic glasses. Three more, in trial cells of nitrides, gave no comparison, as the repeat found a lower start. No larger cell was tried.", "the_host": {"cells": "3 periodic cells with no surface, chosen from four or five for a low energy and no strong Bragg peak, though so small a cell can be partly ordered or demixed. Learned potentials quenched them from the melt (NEP89, under 1 GPa, at about 400 K/ps; PET-MAD-S 1.6 at about 200 K/ps), with springs to keep hot anions from pairing. The learned PET-MAD-S 1.6 annealed each briefly and kept whichever of 430 or more local disturbances, swaps of unlike atoms among them, lowered it, and r²SCAN relaxed it to about zero stress. Such a glass can still settle further, and a deposited film can be more porous, less pure or crystalline.", "atoms_in_a_cell": {"Al": 18, "N": 60, "Ti": 42}, "in_r²SCAN_without_spin": {"density_g_cm3": 4.16, "one_cell's_rough_bulk_modulus_GPa": 170, "states_at_the_Fermi_level_per_eV_and_atom": 0.29, "mean_Bader_charges_e": {"Al": 2.34, "N": -1.94, "Ti": 1.77}}}, "over_the_hops": {"on_Ti_sites": {"substitution_energy_eV": {"count": 4, "mean": {"r²SCAN": 3.54, "PBEsol": 3.6, "RPBE": 3.28}, "r²SCAN's_range": [2.62, 4.27], "r²SCAN's_standard_error": 0.38, "methods'_agreement_beyond_0.05_eV": {"on_each_member's_sign": {"agree": 4, "disagree": 0}, "on_each_pair's_order": {"agree": 5, "disagree": 0, "too_close_to_tell": 1}}}, "activation_over_the_host's_own_atom_eV": {"count": 3, "mean": {"r²SCAN": -0.03, "PBEsol": -0.02, "RPBE": 0.01}, "r²SCAN's_range": [-0.64, 1.0], "r²SCAN's_standard_error": 0.52, "methods'_agreement_beyond_0.05_eV": {"on_each_member's_sign": {"agree": 3, "disagree": 0}, "on_each_pair's_order": {"agree": 2, "disagree": 0, "too_close_to_tell": 1}}}}}, "hops": [{"hop": 1, "cell": 1, "between_sites_of": "Ti", "substitution_energy_eV": {"r²SCAN": 2.62, "PBEsol": 2.91, "RPBE": 2.55}, "activation_over_the_host's_own_atom_eV": {"r²SCAN": 1.0, "PBEsol": 1.08, "RPBE": 0.85}, "barrier_of_the_host's_own_atom_eV": {"r²SCAN": 0.31, "PBEsol": 0.4, "RPBE": 0.37}, "vacancy's_formation_energy_with_no_guest_eV": {"r²SCAN": 3.22, "RPBE": 2.9}, "host_settled_by_eV": {"r²SCAN": 0.12}, "in_r²SCAN": {"with_no_vacancy": {"distance_from_the_site_Å": 0.3, "neighbours": {"Al": {"count": 1, "shortest_Å": 2.98, "mean_Å": 2.98}, "N": {"count": 3, "shortest_Å": 1.99, "mean_Å": 2.16}, "Ti": {"count": 6, "shortest_Å": 2.51, "mean_Å": 2.88}}, "charge_e": -0.28, "volume_Å³": 23.2, "moment_μB": 0.0, "cell's_moment_μB": 0.6}, "at_the_start": {"neighbours": {"N": {"count": 3, "shortest_Å": 1.95, "mean_Å": 2.2}, "Ti": {"count": 6, "shortest_Å": 2.74, "mean_Å": 2.94}}, "charge_e": -0.22, "volume_Å³": 23.8, "moment_μB": 0.0}, "at_the_top": {"neighbours": {"Al": {"count": 2, "shortest_Å": 2.85, "mean_Å": 2.94}, "N": {"count": 3, "shortest_Å": 1.96, "mean_Å": 2.12}, "Ti": {"count": 4, "shortest_Å": 2.66, "mean_Å": 3.02}}, "charge_e": 0.0, "volume_Å³": 22.9, "moment_μB": 0.0}, "moving_most_across_the_top": "the guest", "at_the_end": {"neighbours": {"Al": {"count": 1, "shortest_Å": 2.99, "mean_Å": 2.99}, "N": {"count": 3, "shortest_Å": 1.92, "mean_Å": 1.97}, "Ti": {"count": 4, "shortest_Å": 2.56, "mean_Å": 2.92}}, "charge_e": 0.39, "volume_Å³": 21.4, "moment_μB": 0.0, "cell's_moment_μB": 0.4}, "jump_Å": 2.02, "neighbours_left_behind": 6, "other_atoms_that_moved_over_1_Å": ["N 1.1"], "band": [[0.0, 0.0], [0.3, 0.22], [0.9, 0.66], [1.2, 0.42], [1.1, 0.36], [1.1, 0.33], [1.1, 0.4], [1.2, 0.34], [1.7, 0.22], [1.9, 0.27], [2.0, -0.17]], "moved_with_spin": false, "rise_in_the_cell's_pressure_from_start_to_top_GPa": 0.19, "estimated_change_at_a_relaxed_volume_eV": {"barrier": 0.01}}}, {"hop": 2, "cell": 1, "between_sites_of": "Ti", "substitution_energy_eV": {"r²SCAN": 3.2, "PBEsol": 2.97, "RPBE": 2.97}, "activation_over_the_host's_own_atom_eV": {"r²SCAN": -0.45, "PBEsol": -0.28, "RPBE": -0.39}, "barrier_of_the_host's_own_atom_eV": {"r²SCAN": 0.92, "PBEsol": 0.98, "RPBE": 0.81}, "in_r²SCAN": {"with_no_vacancy": {"distance_from_the_site_Å": 0.2, "neighbours": {"Al": {"count": 2, "shortest_Å": 2.54, "mean_Å": 2.64}, "N": {"count": 4, "shortest_Å": 2.07, "mean_Å": 2.14}, "Ti": {"count": 5, "shortest_Å": 2.76, "mean_Å": 3.0}}, "charge_e": -0.1, "volume_Å³": 20.5, "moment_μB": 0.0, "cell's_moment_μB": 1.4}, "at_the_start": {"neighbours": {"Al": {"count": 2, "shortest_Å": 2.34, "mean_Å": 2.58}, "N": {"count": 2, "shortest_Å": 2.07, "mean_Å": 2.1}, "Ti": {"count": 4, "shortest_Å": 2.48, "mean_Å": 2.92}}, "charge_e": -0.75, "volume_Å³": 25.1, "moment_μB": 0.0, "atoms_near": "N -0.75 1.52 -1.19; N 1.62 -1.25 0.58; Al -1.90 -1.19 0.68; Ti 0.83 -2.17 -0.87; Ti -0.94 -0.17 -2.38; N 0.80 0.91 2.41; Al 2.30 0.09 1.61; N 1.00 -0.99 -2.59; Ti -0.99 1.24 2.83; N -1.84 2.40 1.52; Ti -1.15 3.20 -0.28; N 1.88 2.60 -1.58"}, "at_the_top": {"neighbours": {"Al": {"count": 1, "shortest_Å": 2.82, "mean_Å": 2.82}, "N": {"count": 4, "shortest_Å": 2.04, "mean_Å": 2.25}, "Ti": {"count": 4, "shortest_Å": 2.51, "mean_Å": 2.85}}, "charge_e": -0.06, "volume_Å³": 22.0, "moment_μB": 0.0, "cell's_moment_μB": 1.0}, "moving_most_across_the_top": "the guest", "jump_Å": 1.78, "neighbours_left_behind": 4, "other_atoms_that_moved_over_1_Å": [], "band": [[0.0, 0.0], [0.4, 0.68], [1.2, 1.35], [1.6, 1.27], [2.0, 0.84], [2.1, 0.76], [1.9, 1.18], [1.8, 1.32], [1.8, 1.32], [1.8, 1.21]], "band's_warnings": ["neb_end_point"], "moved_with_spin": false, "rise_in_the_cell's_pressure_from_start_to_top_GPa": -0.55, "estimated_change_at_a_relaxed_volume_eV": {"barrier": 0.02}}}, {"hop": 3, "cell": 2, "between_sites_of": "Ti", "doubts": ["Some of these results are doubtful; see the notes after them."], "substitution_energy_eV": {"r²SCAN": 4.27, "PBEsol": 4.37, "RPBE": 3.8}, "activation_over_the_host's_own_atom_eV": {"r²SCAN": -0.64, "PBEsol": -0.87, "RPBE": -0.42}, "barrier_of_the_host's_own_atom_eV": {"r²SCAN": 0.62, "PBEsol": 0.72, "RPBE": 0.52}, "vacancy's_formation_energy_with_no_guest_eV": {"r²SCAN": 2.83, "PBEsol": 3.07, "RPBE": 2.36}, "in_r²SCAN": {"with_no_vacancy": {"distance_from_the_site_Å": 0.3, "neighbours": {"N": {"count": 4, "shortest_Å": 1.96, "mean_Å": 2.08}, "Ti": {"count": 7, "shortest_Å": 2.53, "mean_Å": 2.84}}, "charge_e": 0.33, "volume_Å³": 17.4, "moment_μB": 0.0, "cell's_moment_μB": 0.3}, "at_the_start": {"neighbours": {"Al": {"count": 1, "shortest_Å": 2.85, "mean_Å": 2.85}, "N": {"count": 5, "shortest_Å": 2.07, "mean_Å": 2.13}, "Ti": {"count": 6, "shortest_Å": 2.49, "mean_Å": 2.77}}, "charge_e": null, "moment_μB": 0.0, "cell's_moment_μB": 0.7, "atoms_near": "N -1.60 -0.64 -1.15; N 0.41 -2.05 -0.22; N -1.38 1.49 0.56; N 0.82 1.53 -1.23; N 1.01 0.98 1.74; Ti -0.87 0.24 2.33; Ti -1.62 -2.00 0.46; Ti -0.59 0.84 -2.43; Ti 0.22 2.66 0.31; Al 2.66 0.60 0.84; Ti -0.27 -2.06 -2.00; N -2.31 -0.75 1.69; Ti -3.23 0.47 0.34; N -0.02 -1.61 3.03; N 0.30 -0.69 -3.38"}, "at_the_top": {"neighbours": {"Al": {"count": 1, "shortest_Å": 2.76, "mean_Å": 2.76}, "N": {"count": 5, "shortest_Å": 2.06, "mean_Å": 2.17}, "Ti": {"count": 6, "shortest_Å": 2.55, "mean_Å": 2.79}}, "charge_e": 0.35, "volume_Å³": 17.4, "moment_μB": 0.0, "atoms_near": "N 0.21 -2.05 -0.07; N 0.68 1.61 -1.11; N -1.72 -0.57 -1.06; N 0.88 1.06 1.76; N -1.61 1.67 0.58; Ti -0.95 0.37 2.34; Ti -0.73 0.91 -2.32; Ti -1.75 -1.92 0.55; Ti 0.02 2.71 0.43; Al 2.53 0.66 0.89; Ti -0.42 -1.99 -1.91; N -2.42 -0.62 1.75; N 0.15 -0.61 -3.30; Ti -3.34 0.57 0.42; N -0.16 -1.51 3.08"}, "moving_most_across_the_top": "the guest", "at_the_end": {"neighbours": {"N": {"count": 4, "shortest_Å": 2.03, "mean_Å": 2.19}, "Ti": {"count": 6, "shortest_Å": 2.55, "mean_Å": 2.87}}, "charge_e": 0.06, "volume_Å³": 20.0, "moment_μB": 0.0}, "jump_Å": 2.66, "neighbours_left_behind": 9, "other_atoms_that_moved_over_1_Å": ["N 1.3"], "band": [[0.0, 0.0], [0.2, 0.09], [0.8, -1.25], [1.0, -1.6], [1.8, -2.58], [2.0, -2.58], [2.0, -3.08], [1.9, -2.05], [2.1, -1.98], [2.6, -1.17], [2.7, -1.31]], "band's_warnings": ["neb_end_point"], "other_bands'_tops_eV": ["0.09"], "moved_with_spin": false, "rise_in_the_cell's_pressure_from_start_to_top_GPa": 0.05, "estimated_change_at_a_relaxed_volume_eV": {"barrier": 0.0}}, "notes_on_the_results": {"doubts": ["Between its ends the band dips 1.8 eV below both, so the barrier isn't that of leaving the lowest state on the way.", "At the end, a host atom lies over 1 Å from its place in the hop of the host's own atom."]}}, {"hop": 4, "cell": 3, "between_sites_of": "Ti", "no_binding": "The guest's places with and without the vacancy are 2.4 Å apart, so the difference between two sites would count as binding.", "doubts": ["At the start, the guest lies over 1 Å from its place in the hop of the host's own atom."], "substitution_energy_eV": {"r²SCAN": 4.07, "PBEsol": 4.14, "RPBE": 3.8}, "barrier_of_the_host's_own_atom_eV": {"r²SCAN": 0.59, "PBEsol": 0.45, "RPBE": 0.57}, "vacancy's_formation_energy_with_no_guest_eV": {"r²SCAN": 2.75, "PBEsol": 3.31, "RPBE": 2.3}, "in_r²SCAN": {"with_no_vacancy": {"distance_from_the_site_Å": 0.5, "neighbours": {"Al": {"count": 3, "shortest_Å": 2.43, "mean_Å": 2.71}, "N": {"count": 4, "shortest_Å": 2.09, "mean_Å": 2.1}, "Ti": {"count": 3, "shortest_Å": 2.58, "mean_Å": 2.77}}, "charge_e": 0.21, "volume_Å³": 16.8, "moment_μB": 0.0, "cell's_moment_μB": 0.9}, "at_the_start": {"neighbours": {"N": {"count": 4, "shortest_Å": 2.03, "mean_Å": 2.13}, "Ti": {"count": 5, "shortest_Å": 2.4, "mean_Å": 2.95}}, "charge_e": 0.45, "volume_Å³": 19.4, "moment_μB": 0.0, "cell's_moment_μB": 0.8, "atoms_near": "N 1.53 1.03 0.85; N -1.51 -1.41 -0.07; N -1.07 1.83 0.11; N 1.07 -1.84 -0.89; Ti -0.77 -0.89 -2.10; Ti 0.83 2.68 0.13; Ti -0.39 -2.97 -0.53; N 0.15 0.12 3.04; Ti 3.01 0.65 -0.19; Al 1.16 1.58 2.61; Al 1.99 -1.24 -2.37; Al -3.22 -0.86 -0.33; Ti -1.50 2.57 -1.63; N -2.62 -0.34 -2.22"}, "at_the_top": {"neighbours": {"Al": {"count": 1, "shortest_Å": 3.04, "mean_Å": 3.04}, "N": {"count": 4, "shortest_Å": 2.05, "mean_Å": 2.11}, "Ti": {"count": 7, "shortest_Å": 2.77, "mean_Å": 3.06}}, "charge_e": 0.69, "volume_Å³": 16.9, "moment_μB": 0.1, "cell's_moment_μB": 0.0}, "moving_most_across_the_top": "N, 2.6 Å from the guest", "at_the_end": {"neighbours": {"Al": {"count": 1, "shortest_Å": 3.06, "mean_Å": 3.06}, "N": {"count": 6, "shortest_Å": 2.0, "mean_Å": 2.15}, "Ti": {"count": 7, "shortest_Å": 2.7, "mean_Å": 3.06}}, "charge_e": 0.99, "volume_Å³": 14.5, "moment_μB": 0.0, "cell's_moment_μB": 0.9}, "jump_Å": 1.66, "neighbours_left_behind": 3, "other_atoms_that_moved_over_1_Å": [], "band": [[0.0, 0.0], [0.0, 0.09], [0.1, 0.19], [0.6, 0.53], [1.1, 0.36], [1.3, 0.26], [1.5, 0.65], [1.7, 0.26]], "other_bands'_tops_eV": ["0.65"], "moved_with_spin": false, "rise_in_the_cell's_pressure_from_start_to_top_GPa": -0.34, "estimated_change_at_a_relaxed_volume_eV": {"barrier": 0.01}}}], "run_times": ["r²SCAN relaxations and elastic bands in our DFT code, for a hop into a vacancy, 4 runs (119 atoms): 36 to 44 s each on one H200.", "searches for lower electronic states, and single points in r²SCAN, PBEsol and RPBE, in our DFT code, 11 runs (119 to 120 atoms): 1,274 to 6,252 s each on 16 vCPUs (AMD EPYC, Intel Xeon).", "a search for paths on the learned potential PET-MAD-S 1.6, 4 runs (119 atoms): 892 to 1,314 s each on 4 vCPUs (AMD EPYC).", "r²SCAN relaxations and elastic bands in our DFT code, for a hop into a vacancy, 4 runs (119 atoms): 880 to 3,070 s each on 16 vCPUs (AMD EPYC, Intel Xeon).", "searches for lower electronic states, and single points in r²SCAN, PBEsol and RPBE, in our DFT code, 5 runs (119 to 120 atoms): 69 to 211 s each on one H200.", "r²SCAN relaxations in our DFT code, of a guest on the host's site, 4 runs (120 atoms): 129 to 236 s each on 8 vCPUs (AMD EPYC).", "r²SCAN relaxation of an element's crystal in our DFT code, 2 runs (1 to 2 atoms): 9 to 26 s each on 8 vCPUs (AMD EPYC).", "PBEsol relaxation of an element's crystal in our DFT code, 2 runs (1 to 2 atoms): 7 to 22 s each on 8 vCPUs (AMD EPYC).", "RPBE relaxation of an element's crystal in our DFT code, 2 runs (1 to 2 atoms): 7 to 21 s each on 8 vCPUs (AMD EPYC)."]}